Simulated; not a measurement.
{"formula": "Ca2MgNi4P3", "space_group": "P-4m2", "property": "electric field gradients and quadrupole couplings", "method": {"name": "r²SCAN", "program": "our DFT code", "known_error": "In our tests on 74 crystals, 83 quadrupole couplings of various elements lay typically 10% from the measured ones, and within 25% four times in five, though small ones can be far off."}, "notes": ["The gradients are for atoms at rest. Vzz is the tensor's principal value of largest size. A coupling is the size of eQVzz/h, for the isotope's tabulated quadrupole moment Q (Stone, IAEA, INDC(NDS)-0833, 2021). A site's number counts its element's sites in the structure's order."], "caution": "Some of these results are doubtful; see the notes after them.", "structure": {"cell": {"a": 3.906, "c": 9.719}, "sites": [["Ca", "2g", 0, 0.5, 0.2619], ["Mg", "1a", 0, 0, 0], ["Ni", "1c", 0.5, 0.5, 0.5], ["Ni", "1d", 0, 0, 0.5], ["Ni", "2g", 0, 0.5, 0.8526], ["P", "1b", 0.5, 0.5, 0], ["P", "2g", 0, 0.5, 0.6259]], "relaxed_in": "r²SCAN", "starting_structure": "a calculated one from the Alexandria database"}, "values": {"sites": {"Ca": {"Vzz_1e21_V_per_m2": 1.55, "asymmetry": 0.58, "isotope": "43Ca", "quadrupole_coupling_size_MHz": 1.53, "highest_NQR_line_MHz": 0.316}, "Mg": {"Vzz_1e21_V_per_m2": -0.02}, "Ni1": {"Vzz_1e21_V_per_m2": 0.72, "asymmetry": 0.0, "isotope": "61Ni", "quadrupole_coupling_size_MHz": 2.82, "highest_NQR_line_MHz": 1.41}, "Ni2": {"Vzz_1e21_V_per_m2": 0.94, "asymmetry": 0.0, "isotope": "61Ni", "quadrupole_coupling_size_MHz": 3.68, "highest_NQR_line_MHz": 1.84}, "Ni3": {"Vzz_1e21_V_per_m2": 5.96, "asymmetry": 0.23, "isotope": "61Ni", "quadrupole_coupling_size_MHz": 23.4, "highest_NQR_line_MHz": 11.8}, "P1": {"Vzz_1e21_V_per_m2": 0.46, "asymmetry": 0.0}, "P2": {"Vzz_1e21_V_per_m2": -0.65, "asymmetry": 0.05}}}, "ground_state": {"method": "r²SCAN", "program": "our DFT code", "energy_above_hull_meV_per_atom": 98, "magnetic_order": "none"}, "notes_on_the_results": {"notes": ["The gradient at Ni1, Ni2 and Ni3 is less sure than the known error says. In our repeats of gradients over 0.3 × 10²¹ V/m² that passed our other checks, our DFT code's and VASP's sizes differed by over a quarter at 17 of 48 sites of Ni and 12 of 44 of Ir, against 4% of all others.", "At Ca, Ni1, Ni2, Ni3, P1 and P2, a coarser mesh of k-points may change the gradient by up to a quarter, or by 0.04 × 10²¹ V/m² where it is small.", "At Mg the asymmetry comes out as 0.00, with Vzz along c, and 25Mg's coupling and highest NQR line as 0.118 and 0.035 MHz. Only Vzz is given as a value, and it shows only that the gradient is near zero, since in a metal so small a one may be mostly the k-mesh's noise."]}, "run_times": {"this_property": ["Our DFT code, r²SCAN single point with electric field gradients (10 atoms, 2,700 k-points): 25 s on 16 vCPUs (AMD EPYC).", "Our DFT code, r²SCAN single point with electric field gradients (10 atoms, 1,280 k-points): 88 s on 4 vCPUs (Intel Xeon).", "Together these used 13 vCPU-minutes."]}}